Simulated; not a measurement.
{"formula": "Hg2SnSe4", "space_group": "I-4", "property": "dielectric response", "method": {"name": "r²SCAN perturbation theory for the field, and r²SCAN+rVV10 finite displacements for the vibrations, at 0 K", "program": "dft", "known_error": "In our tests against measurements, in r²SCAN, electronic permittivities of main-group and closed-shell compounds were typically 4% too high (65 crystals), and static ones under 20 were 4% off (85, mostly measured at room temperature)."}, "notes": ["In our tests on crystals that have gaps under 1.5 eV and no Pb or Bi, the electronic permittivity was up to 40% off.", "The indices and the reflectance, at normal incidence, hold well below the gap and above the vibrations, and the polarisability is by Clausius and Mossotti's relation. A single permittivity is a mean over directions, and the single index and the reflectance follow from the mean electronic permittivity. The principal indices are listed lowest first, and the birefringence is their spread.", "Tensors have x along a and y in the plane of a and b, and a Born tensor is that of the atom at its site's listed position, with a row for each direction of the field. An element's sites are numbered in the structure's order.", "The listed frequencies are harmonic, at Γ and transverse, with each degenerate set given once. Stability away from Γ wasn't calculated.", "The static permittivity is for a cell that keeps its shape, so it leaves out any part from a piezoelectric strain.", "The values leave out spin–orbit coupling.", "The remaining notes are on the crystal's structure and ground state.", "Without spin–orbit coupling, a narrow gap in r²SCAN+rVV10 of a compound of Sb, Te, Hg or Tl can be too wide as well as too narrow.", "With spin–orbit coupling a gap in r²SCAN+rVV10 is usually too narrow, so it needn't be nearer the real one than the gap without."], "caution": "Some of these results are doubtful; see the notes after them.", "structure": {"cell": {"a": 5.821, "c": 11.62}, "sites": [["Hg", "2a", 0, 0, 0], ["Hg", "2c", 0, 0.5, 0.25], ["Sn", "2b", 0, 0, 0.5], ["Se", "8g", 0.2069, 0.2734, 0.637]], "relaxed_in": "r²SCAN+rVV10", "starting_structure": "a measured one from the Crystallography Open Database"}, "values": {"static_permittivity": 17.2, "electronic_permittivity": 9.52, "ionic_permittivity": 7.66, "refractive_index": 3.09, "principal_refractive_indices": [3.043, 3.107, 3.107], "birefringence": 0.064, "reflectance_below_the_gap": 0.261, "electronic_polarisability_Å3_per_formula_unit": 34.8, "static_permittivity_tensor": [[15.9, 0, 0], [0, 15.9, 0], [0, 0, 19.7]], "electronic_permittivity_tensor": [[9.66, 0, 0], [0, 9.66, 0], [0, 0, 9.26]], "born_charges_e": [{"site": "Hg1", "mean": 2.8, "tensor": [[2.96, -0.44, 0], [0.44, 2.96, 0], [0, 0, 2.47]]}, {"site": "Hg2", "mean": 2.75, "tensor": [[2.63, -0.04, 0], [0.04, 2.63, 0], [0, 0, 3.0]]}, {"site": "Sn", "mean": 3.14, "tensor": [[3.17, 0.97, 0], [-0.97, 3.17, 0], [0, 0, 3.08]]}, {"site": "Se", "mean": -2.17, "tensor": [[-2.41, -0.78, -0.48], [-0.54, -1.97, 0.39], [-0.28, 0.35, -2.14]]}], "infrared_active_frequencies_cm-1": [34, 44, 50, 70, 129, 151, 155, 156, 219, 237], "permittivity_that_each_adds": [0.53, 0.63, 1.95, 0.65, 2.1, 0.47, 0.28, 0.23, 0.62, 0.19], "other_optical_frequencies_cm-1": [131, 163, 190], "highest_polar_longitudinal_frequency_cm-1": 246}, "ground_state": {"method": "r²SCAN+rVV10", "program": "dft", "energy_above_hull_meV_per_atom": 12, "magnetic_order": "none"}, "notes_on_the_results": {"notes": ["The least direct gap is only 0.56 eV in r²SCAN+rVV10, whose gaps are usually too narrow, so the electronic permittivity and the figures that grow with it may be too large. In our tests r²SCAN's ε∞ was 7% above measurement in GaAs, but 29% in Cu₂O, whose band edge has d states.", "Of the 7.66 that the ions add to the mean permittivity, 2.10 comes from the vibration at 129 cm⁻¹ (kinetic energy 71% Se and 26% Hg), 1.95 from that at 50 cm⁻¹ (45% Hg, 32% Se and 23% Sn) and 0.65 from that at 70 cm⁻¹ (36% Se, 35% Sn and 28% Hg). The lowest vibration that adds 0.1 or more is at 34 cm⁻¹ (80% Hg and 19% Se), and adds 0.53. The polar vibrations' mean frequency, weighted by what each adds and taken over inverse squares, is 63 cm⁻¹.", "The lowest optical vibration's kinetic energy is 80% Hg and 19% Se, and the highest one's 52% Se and 48% Sn."]}, "run_times": {"this_property": ["r²SCAN+rVV10 finite-difference Γ-point phonons with their ground state (7 atoms, 200 k-points): 1.8 min on 16 vCPUs (AMD EPYC).", "r²SCAN DFPT permittivity and Born charges with their ground state (7 atoms, 200 k-points, further k-points of its own for the field's response): 90 s on 16 vCPUs (AMD EPYC).", "Together these used 53 vCPU-minutes."]}}